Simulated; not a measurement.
{"formula": "Ti3NbRh4", "space_group": "Pmma", "property": "orbital make-up of the electronic states", "method": {"name": "r²SCAN, with Löwdin's projections of the states", "program": "our DFT code", "known_error": "In our tests on 61 crystals, our DFT code and VASP agreed within 0.05 eV on a centre and 1 point on a share nine times in ten, but another choice of orbitals often changes a share by 10 to 60% of itself, and typically moves a centre by 0.1 eV, or by 0.3 for an early metal's d and 0.7 for a metal's p."}, "notes": ["Our DFT code projects the states on free atoms' orbitals, made orthogonal by Löwdin's method, and our own script averages over energy, so counts and shares are approximate.", "A shell's centre is the mean energy of the middle 80% of its filled states, over all its element's atoms, and its marks are the means around their 10% and 90% points. Its count includes its share of the bonds, so a formally empty shell has one too.", "Energies are from the Fermi level, and states are counted down to −12 eV, or −17 for Ti 3d and Nb 4d. A shell may have gaps between its marks, so its centre is a mean and needn't be a level. Weight in a distant band can pull a mark far out, and the centre too.", "Densities of states are of both spins, and are converged to about 5%, except beside narrow peaks and in dips. Those at the Fermi level are averaged over about 0.1 eV, so beside a steep edge they take in its tail.", "The rest of the states lies in shells that aren't named, such as most elements' outer s, or in no orbital, as between the atoms. Most metals' empty p shells aren't projected on, so their neighbours' counts and shares take in part of that weight."], "values": {"filled_shells": {"Ti 3d": {"electrons_per_atom": 2.7, "centre_eV": -2.37, "lower_mark_eV": -4.7, "upper_mark_eV": -0.3}, "Nb 4d": {"electrons_per_atom": 4.2, "centre_eV": -2.83, "lower_mark_eV": -5.0, "upper_mark_eV": -0.4}, "Rh 4d": {"electrons_per_atom": 8.3, "centre_eV": -3.3, "lower_mark_eV": -4.8, "upper_mark_eV": -1.5}}, "states_at_the_fermi_level_per_eV_per_atom": 0.89, "mean_states_per_eV_per_atom_in_ranges_from_the_fermi_level": {"−1.5 to 0 eV": 0.67, "−0.3 to 0 eV": 0.86, "0 to 0.3 eV": 0.96, "0 to 1.5 eV": 1.24}, "shares_at_the_fermi_level_percent": {"Ti 3d": 50, "Rh 4d": 24, "Nb 4d": 16, "the rest": 10}, "states_at_the_fermi_level_per_eV_per_atom_of_its_element": {"Ti 3d": 1.18, "Nb 4d": 1.13, "Rh 4d": 0.43}}, "structure": {"cell": {"a": 8.884, "b": 5.788, "c": 4.686}, "sites": [["Ti", "2a", 0, 0, 0], ["Ti", "2e", 0.25, 0, 0.4275], ["Ti", "2f", 0.25, 0.5, 0.4341], ["Nb", "2b", 0, 0.5, 0], ["Rh", "4h", 0, 0.248, 0.5], ["Rh", "4k", 0.25, 0.2464, 0.9045]], "relaxed_in": "r²SCAN", "starting_structure": "a calculated one from the Alexandria database"}, "ground_state": {"method": "r²SCAN", "program": "our DFT code", "energy_above_hull_meV_per_atom": 78, "magnetic_order": "none"}, "notes_on_the_results": {"notes": ["Within 1.5 eV of the Fermi level the density of states, per eV and atom and averaged over about 0.1 eV, is highest (1.75) at +1.40 eV. Within 1.5 eV of the Fermi level it is lowest (0.40) at −0.90 eV."]}, "run_times": {"this_property": ["Our DFT code, r²SCAN single point with density of states (16 atoms, 192 k-points, 1,344-point k-mesh for the density of states): 99 s on 16 vCPUs (Intel Xeon)."]}}